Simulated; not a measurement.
{"formula": "HgInS", "space_group": "C2/m", "property": "effective masses", "method": {"name": "r²SCAN+rVV10 without spin–orbit coupling or phonons, as the bare bands' conductivity masses, averaged over each edge's carriers at 300 K", "program": "The DFT code and BoltzTraP2 26.3.1", "known_error": "In our tests against HSE06 with spin–orbit coupling, r²SCAN's mean masses were 8% off for the electrons of 12 semiconductors and 13% off for the holes of nine, which were mostly too light."}, "notes": ["A carrier's mass is the harmonic mean over directions.", "The distance to the next band is the least at one k-point, among the states within 0.1 eV of the edge.", "Spin–orbit coupling on its heavy atoms can change the masses markedly.", "Coordinates of k are in the reciprocal axes of the conventional cell.", "The remaining notes are on the crystal's structure and ground state.", "Without spin–orbit coupling, a narrow gap in r²SCAN+rVV10 of a compound of Sb, Te, Hg or Tl can be too wide as well as too narrow."], "values": {"electron_mass_mₑ": 0.41, "electron_masses_by_direction_mₑ": {"at 4° from c": 0.29, "along b": 0.37, "at 4° from the normal to the bc plane": 0.79}, "electron_density_of_states_mass_mₑ": 0.7, "effective_density_of_conduction_states_at_300_K_per_cm3": 1.5e+19, "conduction_bottom_at": "near k = (1, 0.44, −0.5)", "distance_to_the_next_conduction_band_eV": 0.95, "hole_mass_mₑ": 0.28, "hole_masses_by_direction_mₑ": {"at 4° from a": 0.17, "at 4° from the normal to the ab plane": 0.3, "along b": 0.65}, "hole_density_of_states_mass_mₑ": 0.51, "effective_density_of_valence_states_at_300_K_per_cm3": 9.1e+18, "valence_top_at": "near k = (0, 0.31, 0.5)", "distance_to_the_next_valence_band_eV": 1.47}, "structure": {"cell": {"a": 11.023, "b": 3.853, "c": 8.397, "beta": 111.39}, "sites": [["Hg", "4i", 0.1252, 0, 0.4401], ["In", "4i", 0.1028, 0, 0.9429], ["S", "4i", 0.3283, 0, 0.1978]], "relaxed_in": "r²SCAN+rVV10", "starting_structure": "a calculated one from the Alexandria database"}, "ground_state": {"method": "r²SCAN+rVV10", "program": "dft", "energy_above_hull_meV_per_atom": 82, "magnetic_order": "none"}, "run_times": {"this_property": ["r²SCAN+rVV10 single point with band energies, 2 runs (6 atoms, 60 k-points): 8 s (bands at 2 k-points) and 17 s (bands at 112 k-points) on 4 vCPUs (Intel Xeon).", "r²SCAN+rVV10 single point with band energies, 4 runs (6 atoms, 60 k-points): from 8 s (bands at 284 k-points) to 10 s (bands at 320 k-points) on 16 vCPUs (Intel Xeon), summing to 38 s.", "BoltzTraP2, band interpolation and Boltzmann transport (6 atoms, 2 bands, 610 irreducible k-points): 9 s on 4 vCPUs (AMD EPYC).", "Together these used 12 vCPU-minutes."]}}